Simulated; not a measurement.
{"formula": "LaSeF", "space_group": "P4/nmm", "property": "relaxed structure and formation energy", "method": {"name": "r²SCAN", "program": "dft", "known_error": "On oxides and halides in our tests, it missed measured formation enthalpies by 0.07 eV per atom and volumes by 1% on average. Its competing phases and elements may have used any of our builds. Put on one zero, their energies agreed within 0.13 meV per atom in nine of ten, but about one magnetic run in fifty ended in another state."}, "notes": ["A learned potential took the relaxation's first steps, and DFT finished it. No distortion of lower symmetry was looked for, except any that an order of spins or orbitals brings, so the crystal may be unstable against one.", "The hull is built from a list of measured and predicted phases of these elements, in the same method. Most of those were relaxed by a learned potential and then loosely by DFT, which in a few left the potential's cell as it was.", "The formation energy is relative to double hcp La, trigonal Se and F₂ molecules.", "The gap in r²SCAN is typically 20 to 30% too narrow, by our tests."], "values": {"formation_energy_eV_per_atom": -3.338, "energy_above_hull_meV_per_atom": 8, "cohesive_energy_eV_per_atom": 5.78, "band_gap_eV": 1.65, "gap_is_direct": true, "least_direct_gap_eV": 1.65, "density_g_per_cm3": 6.35, "volume_Å3_per_atom": 20.65, "magnetic_order": "none", "dimensions_of_bonding": 3, "is_polar": false, "nearest_neighbours_Å": {"La–F": 2.6, "La–Se": 3.08}, "neighbours": {"La": "4 F at 2.60 Å and 5 Se (4 at 3.08 and 1 at 3.11 Å) [1 more Se at 4.06 Å]", "Se": "5 La (4 at 3.08 and 1 at 3.11 Å)", "F": "4 La at 2.60 Å"}, "lowest_mixture_of_other_formulas": [{"formula": "La2SeF4", "space_group": "R-3m", "share_of_atoms": 0.583, "formation_energy_eV_per_atom": -4.026, "structure_is_by_analogy": true}, {"formula": "La2Se3", "space_group": "Pnma", "share_of_atoms": 0.417, "formation_energy_eV_per_atom": -2.348, "structure_is_by_analogy": true}], "energy_above_that_mixture_meV_per_atom": -11}, "measured": ["Measured: band gap 2.3 eV (powder, diffuse reflectance).", "Measured: band gap 2.2 eV."], "structure": {"origin_choice": 2, "cell": {"a": 4.157, "c": 7.171}, "sites": [["La", "2c", 0.25, 0.25, 0.2183], ["Se", "2c", 0.25, 0.25, 0.6515], ["F", "2a", 0.75, 0.25, 0]], "relaxed_in": "r²SCAN", "before_relaxation": {"source": "a calculated one from the Alexandria database", "space_group": "P4/nmm", "origin_choice": 2, "cell": {"a": 4.154, "c": 7.243}, "sites": [["La", "2c", 0.25, 0.25, 0.2196], ["Se", "2c", 0.25, 0.25, 0.6481], ["F", "2a", 0.75, 0.25, 0]]}}, "notes_on_the_results": {"notes": ["Through its 5 Se and 4 F, La shares faces with 4 La, edges with 8 La, and corners with 4 La.", "The crystal lies 8 meV per atom above another structure of this formula, one from the Materials Project in space group P6_3/mmc. That structure has a formation energy of −3.346 eV per atom and 21.2 Å³ per atom, and is listed with 6 atoms in its primitive cell. On its own mesh of k-points, that structure's gap is 2.1 eV in r²SCAN.", "The relaxed crystal is itself among the listed phases, one built by analogy with a form of NdSeF.", "No moments survive from a start with parallel spins.", "The band gap is direct, at Γ."]}, "run_times": {"relaxation_and_ground_state": ["The learned potential PET-MAD, first guess at the structure, which DFT may not use (6 atoms): 19 s on 4 vCPUs (AMD EPYC).", "r²SCAN single point, 2 runs (6 atoms): 7 s (294 k-points) and 8 s (64 k-points, spin-polarised) on 4 vCPUs (AMD EPYC).", "r²SCAN relaxation (6 atoms, 64 k-points, 5 steps): 9 s on 4 vCPUs (AMD EPYC).", "r²SCAN single point with band energies, 6 runs (6 atoms, 72 k-points): from 5 s (bands at 6 k-points) to 9 s (bands at 66 k-points) on 4 vCPUs (AMD EPYC), summing to 39 s.", "Together these used 5.5 vCPU-minutes."]}}